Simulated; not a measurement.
{"formula": "Li2TlYBr6", "space_group": "R3", "property": "band gap", "method": {"name": "HSE06, without phonons or spin–orbit coupling, but for the values that name the coupling", "program": "dft", "known_error": "In our tests on ten halides of Tl or Pb, HSE06 without spin–orbit coupling missed the measured gap by 0.3 eV on average, either way."}, "notes": ["HSE06's band edges were sought on its k-mesh, at points where the ground state's bands lie at or near their edges, and where its own levels pointed to a narrower gap. So a place that symmetry doesn't fix is usually taken from those bands, and is only rough.", "The change that spin–orbit coupling makes to the gap is from HSE06 made self-consistent with it.", "In our tests on five halides of Tl or Pb, HSE06's gap with the coupling was 0.4 to 1.0 eV narrower than the measured one.", "Coordinates of k are in the reciprocal axes of the conventional cell."], "structure": {"cell": {"a": 7.167, "c": 19.406}, "sites": [["Li", "3a", 0, 0, 0], ["Li", "3a", 0, 0, 0.4882], ["Tl", "3a", 0, 0, 0.2087], ["Y", "3a", 0, 0, 0.6814], ["Br", "9b", 0.0043, 0.5783, 0.2531], ["Br", "9b", 0.0141, 0.3359, 0.0823]], "relaxed_in": "r²SCAN+rVV10", "starting_structure": "a calculated one from the Alexandria database"}, "values": {"band_gap_eV": 4.66, "gap_type": "indirect", "valence_top_at": "near k = (0.09, 0.06, 1.42)", "conduction_bottom_at": "near k = (0.35, 0.31, 0.3)", "least_direct_gap_eV": 4.72, "least_direct_gap_at": "near k = (0, 0.2, 1)", "band_gap_with_spin_orbit_eV": 4.34, "least_direct_gap_with_spin_orbit_eV": 4.41}, "ground_state": {"method": "r²SCAN+rVV10", "program": "dft", "energy_above_hull_meV_per_atom": 43, "band_gap_eV": 4.03, "band_gap_with_spin_orbit_eV": 3.75, "magnetic_order": "none"}, "run_times": {"this_property": ["HSE06 single point with band energies, 2 runs (10 atoms): 9 s (16 k-points, bands at 5 k-points) and 31 s (25 k-points, bands at 6 k-points) on 16 vCPUs.", "HSE06+SOC single point with band energies (10 atoms, 16 k-points, bands at 5 k-points): 1.9 min on 16 vCPUs (Intel Xeon).", "Together these used 41 vCPU-minutes."]}}